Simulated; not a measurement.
{"formula": "C16H32CoN2O16P4", "space_group": "P-1", "property": "Bader charges", "method": {"name": "r²SCAN+rVV10, with Bader's analysis of the density", "program": "our DFT code", "known_error": "In our tests on over 100 crystals, our DFT code's and VASP's mean charges of an element differed by 0.01 e in the median, and by about 0.3 e at most, in perchlorates, where our DFT code's match a calculation with all the electrons."}, "notes": ["Sites are numbered by element in the order of the structure's list, and are given only where an element's atoms differ by 0.05 e or more.", "A Bader charge is not an oxidation state: in a salt it's usually smaller, and in an alloy it also counts how the atoms share the space.", "Our own script averages the atoms' charges, and gives any maximum of the density on a bond between two like atoms of a non-metal or metalloid to those atoms.", "The remaining notes are on the crystal's structure and ground state.", "Without a U, the gap in r²SCAN+rVV10 of a compound with moments on an open d shell can be several times too narrow.", "r²SCAN+rVV10 can choose the wrong magnetic order, or give one to a crystal that really has none."], "caution": "The crystal's structure or ground state is in some doubt; see the notes after the results.", "values": {"mean_charges_e": {"N": -1.21, "H": 0.28, "Co": 1.48, "C": 0.02, "P": 3.86, "O": -1.49}, "charges_of_unlike_sites_e": {"H1": 0.03, "H2": 0.51, "H3": 0.68, "H4": 0.53, "H5": 0.09, "H6": 0.06, "H7": 0.03, "H8": 0.64, "H9": 0.02, "H10": 0.51, "H11": 0.04, "H12": 0.62, "H13": 0.04, "H14": 0.03, "H15": 0.67, "H16": 0.04, "C1": 0.01, "C2": 0.24, "C3": -0.01, "C4": -0.03, "C5": -0.01, "C6": 0.02, "C7": -0.03, "C8": -0.03, "O1": -1.53, "O2": -1.53, "O3": -1.53, "O4": -1.48, "O5": -1.23, "O6": -1.61, "O7": -1.48, "O8": -1.53}, "mean_basin_volumes_Å3": {"N": 12.5, "H": 4.7, "Co": 9.1, "C": 10.2, "P": 2.9, "O": 17.0}}, "structure": {"cell": {"a": 7.378, "b": 7.349, "c": 12.944, "alpha": 89.4, "beta": 100.2, "gamma": 104.65}, "sites": [["N", "2i", 0.1703, 0.2399, 0.7728], ["H", "2i", 0.0372, 0.3475, 0.3198], ["H", "2i", 0.1147, 0.1273, 0.8156], ["H", "2i", 0.0881, 0.5018, 0.1303], ["H", "2i", 0.1623, 0.3612, 0.8112], ["H", "2i", 0.1768, 0.9723, 0.2899], ["H", "2i", 0.2133, 0.8442, 0.6163], ["H", "2i", 0.1838, 0.5349, 0.4039], ["H", "2i", 0.2498, 0.3436, 0.0492], ["H", "2i", 0.2633, 0.3329, 0.3857], ["H", "2i", 0.3119, 0.2395, 0.7778], ["H", "2i", 0.3592, 1.0147, 0.4733], ["H", "2i", 0.3699, 0.2108, 0.0203], ["H", "2i", 0.3745, 0.525, 0.6851], ["H", "2i", 0.3839, 0.5362, 0.5505], ["H", "2i", 0.4356, 0.9474, 0.8074], ["H", "2i", 0.4567, 0.3557, 0.6245], ["Co", "1a", 0, 0, 0], ["C", "2i", 0.0498, 0.2909, 0.4833], ["C", "2i", 0.0652, 0.2194, 0.6652], ["C", "2i", 0.1171, 0.8987, 0.3539], ["C", "2i", 0.135, 0.8258, 0.5362], ["C", "2i", 0.1379, 0.3816, 0.3936], ["C", "2i", 0.1525, 0.3167, 0.5867], ["C", "2i", 0.2178, 0.9202, 0.4561], ["C", "2i", 0.3518, 0.4398, 0.613], ["P", "2i", 0.2234, 0.7575, 0.8824], ["P", "2i", 0.2997, 0.7618, 0.1107], ["O", "2i", 0.1043, 0.8962, 0.8806], ["O", "2i", 0.116, 0.5545, 0.8638], ["O", "2i", 0.1396, 0.8536, 0.1072], ["O", "2i", 0.2306, 0.5444, 0.1249], ["O", "2i", 0.2433, 0.2312, 0.0077], ["O", "2i", 0.3644, 0.7791, 0.9963], ["O", "2i", 0.3697, 0.8068, 0.8068], ["O", "2i", 0.4795, 0.8421, 0.1878]], "relaxed_in": "r²SCAN+rVV10", "starting_structure": "a measured one from the Crystallography Open Database"}, "ground_state": {"method": "r²SCAN+rVV10", "program": "our DFT code", "energy_above_hull_meV_per_atom": 70, "magnetic_order": "ferromagnetic", "kind_of_order_is_decided_in_this_method": false}, "notes_on_the_results": {"notes": ["The basins leave out 5% of the cell, where the density is under 0.001 electrons per bohr³.", "The remaining notes are on the crystal's structure and ground state.", "The magnetic order is undecided, since the lowest states are too close to rank with confidence. The spins lie 7.3 Å or more apart and hardly couple, so they would be paramagnetic at all but the lowest temperatures."]}, "run_times": {"this_property": ["Our DFT code, r²SCAN+rVV10 single point with Bader charges (71 atoms, 72 k-points, spin-polarised): 5.6 min on 16 vCPUs (Intel Xeon)."]}}